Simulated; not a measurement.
{"reaction": "Li(triaz) → Li + triaz", "what": "Loss of triaz from (1,3-diisopropyltriazenido)lithium as a radical, in the gas", "ligands": {"triaz": "1,3-diisopropyltriazenido"}, "about": "Each species is calculated as one uncharged molecule in vacuum, in its lowest form found, whatever its form in a real solid, liquid or vapour. Molecules are chosen to fill series, and some have never been made.", "series": ["Loss of triaz from M(triaz) as a radical, in the gas", "Loss of X from LiX as a radical, in the gas"], "method": {"program": "The DFT code, in Gaussian basis sets, with all electrons and scalar relativity (X2C).", "structures": "Shapes, conformers and spins were searched with the learned potential OrbMol-v2. The lowest few of each spin were then relaxed in PBE0-D3(BJ), which also gave the harmonic vibrations. That used x2c-TZVPPall on C and H, and the energies' basis on other atoms.", "energies": "Single points on those structures, each with a search for lower electronic states, in x2c-TZVPPall (quadruple zeta from K on) with added diffuse functions, and with no counterpoise correction. Open shells are unrestricted, and so is a singlet where that lowers it. Each species has the spin that is lowest in ωB97M-V, which is the main method. ωB97M(2) is a double hybrid.", "CCSD(T)": "On restricted Hartree–Fock orbitals, in x2c-TZVPPall, plus MP2's change on going to x2c-QZVPPall with added diffuse functions. Hf to Hg instead have cc-pwCVTZ-PP and cc-pwCVQZ-PP, with core potentials. The valence is correlated, with any shells just under it, and the rest is frozen. It isn't extrapolated to a complete basis. Where CCSD(T)'s reference wasn't Hartree–Fock's lowest determinant, both runs of MP2 kept that reference, by maximum overlap. ", "thermal_terms": "An ideal gas at 1 bar, of rigid rotors with PBE0-D3(BJ)'s unscaled harmonic vibrations. The entropy of modes under about 100 cm⁻¹ is damped by Grimme's formula. Only one conformer counts, so entropies and free energies of floppy molecules are rough. All the methods share these terms, and the spin–orbit shift.", "charges_and_bond_orders": "Intrinsic charges and spin populations come from the DFT code's own form of intrinsic atomic orbitals, and bond orders are Wiberg–Mayer indices in similar orbitals.", "spin_orbit_coupling": "Only degenerate radicals' first-order lowering is counted, from their PBE0 orbitals, or for a free atom from the DFT code's built-in PBE atom."}, "check_against_measurements": "This reaction counts as unchecked, as the check had too few cases like it. On 36 measured main-group bond enthalpies (nearly all to H, halogens or alkyls, and none of them to Ga or In), ωB97M-V is off by a mean of 10 kJ/mol (3.1%), and passes the marks that were set beforehand.", "check_of_the_search": "Of 139 random reactions that were searched again, with 2.5 times the effort and other random starts, 0 of 263 species and 2 of 32 saddles came out over 4 kJ/mol lower. The largest fall in a barrier was 41 kJ/mol (13%). The reaction enthalpies moved by a mean of 0.1 kJ/mol (0.04%). That leaves out 1 whose repeat hadn't ended.", "doubts": ["Some of these results are doubtful; see the notes after them."], "products_less_reactants": {"enthalpy_at_298_K_kJ_per_mol": {"ωB97M-V": 373.7, "PBE0-D3(BJ)": 342.0, "r²SCAN-D4": 335.3, "ωB97M(2)": 366.0, "CCSD(T)": 371.6}, "agreement": "The 5 values agree on its sign. They span 38 kJ/mol, or 10% of ωB97M-V's.", "its_parts_kJ_per_mol": {"ωB97M-V electronic energy": 377.3, "spin–orbit shift": 0.0, "PBE0-D3(BJ) zero-point energy": -7.1, "heating to 298 K": 3.5}, "PBE0-D3(BJ)_entropy_at_298_K_J_per_mol_K": 132, "ωB97M-V_Gibbs_energy_at_1_bar_kJ_per_mol": {"298 K": 334, "500 K": 307, "700 K": 280}, "D3(BJ)_dispersion's_part_of_PBE0's_value_kJ_per_mol": 5.4}, "the_broken_bond_in_PBE0-D3(BJ)": {"ligand": "triaz", "binds": "by 2 of its 2 possible donor atoms", "distances_Å": {"Li–N": [1.889, 1.889]}, "sum_of_those_bonds'_orders": 0.41, "ligand's_intrinsic_charge_e": -0.75, "ligand's_Bader_charge_e": -0.91, "electronic_energy_to_part_the_unrelaxed_fragments_kJ_per_mol": 373, "their_relaxation_afterwards_kJ_per_mol": {"the rest": 0, "the ligand": -28}}, "ceilings_on_the_rate": {"method": "A rough ceiling, as no path was searched: the equilibrium constant, times the rate at which the two products would rejoin if every collision of hard spheres 5 Å across did so, and at most kT/h. A barrier to rejoining, a change of spin or the need to line up makes the real rate lower, perhaps by powers of ten. It's the forward rate alone, in the high-pressure limit, so a small molecule at a reactor's pressure can be far slower, and a surface far faster. The rates aren't checked against measurements, and an error of 10 kJ/mol changes one 8-fold at 300 °C. The methods share their entropies, whose error can be tenfold too, and isn't in the spread.", "200 °C": {"log10_of_the_rate_per_s": {"ωB97M-V": -24.1, "PBE0-D3(BJ)": -20.6, "r²SCAN-D4": -19.9, "ωB97M(2)": -23.3, "CCSD(T)": -23.9}, "spread_across_methods_in_powers_of_ten": 4.2, "in_ωB97M-V": {"set_by": "the products' parting", "ΔH_kJ_per_mol": 374, "log10_of_the_prefactor_of_exp(−ΔH/RT)_per_s": 17.2}}, "300 °C": {"log10_of_the_rate_per_s": {"ωB97M-V": -16.9, "PBE0-D3(BJ)": -14.0, "r²SCAN-D4": -13.4, "ωB97M(2)": -16.2, "CCSD(T)": -16.7}, "spread_across_methods_in_powers_of_ten": 3.5, "in_ωB97M-V": {"set_by": "the products' parting", "ΔH_kJ_per_mol": 374, "log10_of_the_prefactor_of_exp(−ΔH/RT)_per_s": 17.2}}, "400 °C": {"log10_of_the_rate_per_s": {"ωB97M-V": -11.9, "PBE0-D3(BJ)": -9.4, "r²SCAN-D4": -8.9, "ωB97M(2)": -11.3, "CCSD(T)": -11.7}, "spread_across_methods_in_powers_of_ten": 3.0, "in_ωB97M-V": {"set_by": "the products' parting", "ΔH_kJ_per_mol": 374, "log10_of_the_prefactor_of_exp(−ΔH/RT)_per_s": 17.1}}}, "species": [{"species": "Li(triaz)", "name": "(1,3-diisopropyltriazenido)lithium", "formula": "C6H14LiN3", "spin": "singlet", "starts_relaxed": {"by the learned potential": 32, "by DFT, until clearly higher": 3}, "in_PBE0-D3(BJ)": {"bonds_to_the_centre": [{"ligand": "triaz", "count": 1, "binds": "by 2 of its 2 possible donor atoms", "distances_Å": {"Li–N": [1.889, 1.889]}, "sum_of_those_bonds'_orders": 0.41, "ligand's_intrinsic_charge_e": -0.75}], "angles_degrees": {"N–Li–N": [70]}, "centre's_charge_e": {"intrinsic": 0.75, "Bader": 0.91}, "dipole_moment_D": 3.66, "highest_filled_level_eV": -5.39, "orbital_gap_eV": 4.65, "zero_point_energy_kJ_per_mol": 536.2, "entropy_at_298_K_J_per_mol_K": 446, "strongest_harmonic_infrared_bands_[cm⁻¹,km/mol]": [[1350, 210], [1397, 212], [1423, 647], [3114, 146], [3126, 123]], "atoms_Å": "Li 0.000 0.000 0.000; C 1.616 1.031 3.441; C 0.566 1.816 2.667; C -0.772 1.800 3.391; N 0.412 1.268 1.338; N 0.782 2.072 0.400; N 0.662 1.584 -0.788; C 1.062 2.496 -1.836; C 2.152 1.862 -2.687; C -0.142 2.880 -2.686; H 1.741 1.428 4.451; H 2.580 1.073 2.931; H 1.321 -0.019 3.525; H 0.904 2.853 2.565; H -0.679 2.204 4.402; H -1.512 2.391 2.849; H -1.149 0.776 3.472; H 1.461 3.399 -1.360; H 3.025 1.619 -2.079; H 2.466 2.533 -3.490; H 1.789 0.937 -3.144; H -0.583 1.990 -3.144; H 0.143 3.565 -3.488; H -0.906 3.361 -2.074"}}, {"species": "Li", "name": "lithium atom", "formula": "Li", "spin": "doublet", "⟨S²⟩_in_ωB97M-V": 0.75, "in_PBE0-D3(BJ)": {"centre's_intrinsic_spin_population": 1.0, "dipole_moment_D": 0.0, "highest_filled_level_eV": -3.81, "orbital_gap_eV": 3.04, "zero_point_energy_kJ_per_mol": 0.0, "entropy_at_298_K_J_per_mol_K": 139, "atoms_Å": "Li 0.000 0.000 0.000"}}, {"species": "triaz", "name": "the neutral radical of the 1,3-diisopropyltriazenido ligand", "formula": "C6H14N3", "smiles": "CC(C)[N]N=NC(C)C", "spin": "doublet", "⟨S²⟩_in_ωB97M-V": 0.764}], "notes_on_the_results": {"doubts": ["The DFT code warned of triaz in CCSD(T) (reference not lowest), so that method's value is less sure."]}, "run_times": ["search over shapes, conformers and spins, with the learned potential OrbMol-v2, 2 runs (23 to 24 atoms): 96 to 106 s each on 4 vCPUs (AMD EPYC).", "PBE0-D3(BJ) relaxations and vibrations, in the DFT code, 2 runs (23 to 24 atoms): 204 to 411 s each on 8 vCPUs (AMD EPYC).", "single points in four functionals, with PBE0's charges and bond orders, in the DFT code, 2 runs (23 to 24 atoms): 75 to 185 s each on 8 vCPUs (AMD EPYC).", "PBE0-D3(BJ) relaxations and vibrations, in the DFT code (1 atoms): 8 s on 4 vCPUs (AMD EPYC).", "single points in four functionals, with PBE0's charges and bond orders, in the DFT code (1 atoms): 13 s on 4 vCPUs (AMD EPYC).", "CCSD(T) in a triple-zeta basis, and MP2 in a quadruple-zeta one, in the DFT code (24 atoms): 752 s on 32 vCPUs (Intel Xeon).", "CCSD(T) in a triple-zeta basis, and MP2 in a quadruple-zeta one, in the DFT code (1 atoms): 5 s on 4 vCPUs (AMD EPYC).", "CCSD(T) in a triple-zeta basis, and MP2 in a quadruple-zeta one, in the DFT code (23 atoms): 97 s on one H200.", "CCSD(T) in a triple-zeta basis, and MP2 in a quadruple-zeta one, in the DFT code (23 atoms): 82 s on one H100.", "PBE0-D3(BJ) single points of the two unrelaxed fragments, in the DFT code (23 atoms): 24 s on 8 vCPUs (AMD EPYC)."]}